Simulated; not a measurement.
{"formula": "MgRh3Ga2", "space_group": "P4/mmm", "property": "plasma frequency and Fermi velocity", "method": {"name": "r²SCAN", "program": "The DFT code and BoltzTraP2 26.3.1", "known_error": "In our tests on 28 metals, its plasma frequencies missed the measured ones by 13% in the median and were mostly too high, most of all in the magnets Fe and FeSn, at 1.7 and 2.6 times the measured."}, "notes": ["BoltzTraP2 interpolated the bands from 216 irreducible k-points. The sums over the Fermi surface are at 300 K, without spin–orbit coupling. The plasma frequency is Drude's, unscreened. All electrons are taken to have one mean free path λ, which isn't calculated. Correlations that make electrons heavier are left out."], "values": {"plasma_frequency_eV": 4.89, "rms_fermi_velocity_1e5_m_per_s": 7.86, "resistivity_times_mean_free_path_1e-16_ohm_m2": 18.0, "lowest_plasma_frequency_eV": 4.19, "highest_plasma_frequency_eV": 5.21, "resistivity_times_mean_free_path_along_best_axis_1e-16_ohm_m2": 16.1, "resistivity_times_mean_free_path_along_worst_axis_1e-16_ohm_m2": 23.6}, "structure": {"cell": {"a": 3.025, "c": 9.097}, "sites": [["Mg", "1a", 0, 0, 0], ["Rh", "1d", 0.5, 0.5, 0.5], ["Rh", "2h", 0.5, 0.5, 0.1803], ["Ga", "2g", 0, 0, 0.3322]], "relaxed_in": "r²SCAN", "starting_structure": "a calculated one from the Open Quantum Materials Database"}, "ground_state": {"method": "r²SCAN", "program": "dft", "energy_above_hull_meV_per_atom": 37, "magnetic_order": "none"}, "notes_on_the_results": {"notes": ["The plasma frequency is 5.21 eV in the ab plane and 4.19 along c, with a root mean square of 4.89. On their own k-mesh, these sums have 0.21 states per eV and atom at the Fermi level.", "The resistivity times λ is 16.1 × 10⁻¹⁶ Ω m² in the ab plane and 23.6 along c, with a harmonic mean of 18.0.", "The remaining notes are on the crystal's structure and ground state.", "The crystal lies 37 meV per atom above another structure of this formula, one built by analogy with a form of TmRh₃Ga₂, in space group P-3m1."]}, "run_times": {"this_property": ["r²SCAN single point with band energies, 3 runs (6 atoms, 486 k-points): from 16 s (bands at 98 k-points) to 27 s (bands at 320 k-points) on 4 vCPUs (Intel Xeon), summing to 65 s.", "BoltzTraP2, band interpolation and Boltzmann transport, 2 runs (6 atoms, 8 bands): 12 s (216 irreducible k-points) and 23 s (98 irreducible k-points) on 4 vCPUs (Intel Xeon).", "Together these used 6.7 vCPU-minutes."]}}